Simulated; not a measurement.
{"formula": "BaSr2RhO5", "space_group": "Immm", "property": "refractive index and optical absorption", "method": {"name": "r²SCAN by independent particles, moved to HSE06's gap, without excitons, local fields, phonons or spin–orbit coupling", "program": "dft", "known_error": "We have no test on magnets, and in our tests on 54 other crystals with direct gaps over 1.2 eV, it missed the refractive index measured below the gap by 3% on average."}, "notes": ["The onsets share the error of HSE06's gap. In our one test on a magnet of a 4d or 5d metal HSE06's gap was about 2 eV wider than the measured one, and in 44 magnetic insulators of 3d metals it missed by 0.7 eV on average.", "The remaining notes are on the crystal's structure and ground state.", "r²SCAN can choose the wrong magnetic order, or give one to a crystal that really has none."], "caution": "Some of these results are doubtful; see the notes after them.", "structure": {"cell": {"a": 3.821, "b": 6, "c": 11.838}, "sites": [["Ba", "2a", 0, 0, 0], ["Sr", "4j", 0.5, 0, 0.2867], ["Rh", "2c", 0.5, 0.5, 0], ["O", "2d", 0.5, 0, 0.5], ["O", "8l", 0, 0.2356, 0.3728]], "relaxed_in": "r²SCAN", "starting_structure": "a calculated one, made by putting other elements into a structure from the Materials Project or the Crystallography Open Database and relaxing it with the learned potential PET-OMat"}, "values": {"refractive_index_at_long_wavelengths": 2.69, "electronic_permittivity": 7.81, "refractive_index_at_589_nm": 1.82, "refractive_index_at_589_nm_by_polarisation": {"along a": 1.04, "along b": 2.19, "along c": 2.23}, "birefringence_at_long_wavelengths": 1.642, "birefringence_at_589_nm": 1.182, "abbe_number": null, "onset_of_direct_absorption_at_1_per_μm_eV": 1.67, "onset_above_band_gap_eV": 0.16, "onset_of_direct_absorption_at_10_per_μm_eV": 1.76, "direct_absorption_at_589_nm_per_μm": 43, "efficiency_of_an_ideal_solar_cell_0.5_μm_thick_by_direct_absorption_percent": 26.9}, "ground_state": {"method": "r²SCAN", "program": "dft", "energy_above_hull_meV_per_atom": 0, "magnetic_order": "antiferromagnetic"}, "notes_on_the_results": {"notes": ["Every transition is moved up by 1.30 eV, which makes the least direct gap 1.58 eV, as in HSE06. The band gap in HSE06 is 1.51 eV, and without phonons nothing is absorbed between the two.", "The transition across r²SCAN's least direct gap is forbidden or nearly so: its Kane energy 2|p|²/m is under 0.01 eV. No transition at that point up to 3.0 eV higher has a mean Kane energy of 1 eV.", "Some polarisation reaches 1 per μm at 1.62 eV, and each has done so by 1.71 eV. But they don't all reach it at once until 2.80 eV. By axis, it is first reached at 1.70 eV along a, 1.62 eV along b and 1.65 eV along c.", "Up to 9 eV, the mean ε₂, smoothed, has peaks of 30 at 1.9 eV, 2.2 at 4.1 eV, 4.1 at 5.6 eV and 8.0 at 6.8 eV.", "Light of 589 nm lies above the direct gap, so the index there is the real part of a complex one, which we haven't tested and which can change fast with the wavelength. The mean index doesn't rise from 656 nm to 486, where it is 3.50 and 1.55, so it has no Abbe number.", "The mean indices, the absorption, its onsets and the efficiency are from n and k averaged over the three principal polarisations, whose permittivities are the eigenvalues of the complex tensor. The electronic permittivity is the mean of those eigenvalues in the static limit, and so needn't be the mean index squared. At 589 nm the three polarisations have indices of 1.04, 2.19 and 2.23, and coefficients 4πk/λ of 130, 0.21 and 0.27 per μm. Where the polarisations differ much, a real film or powder can be far from their mean, depending on its grains' size and orientation. For the first polarisation, ε₁ is negative, and a flat face would reflect 90% of the light, so the coefficient says how fast light dies away inside the crystal, and not how much of a beam is absorbed. Strong transitions at lower photon energies push at least one polarisation's ε₁ near or below zero there. Local fields and those transitions' lifetimes would move and weaken that resonance, so the values at this wavelength are only rough.", "Sunlight (AM1.5G) offers 28.5 mA/cm² above the band gap of 1.51 eV, of which a film 500 nm thick on a mirror, with no reflection at its front, absorbs 24.1 by direct transitions. With only the radiative loss of a perfect absorber with that gap, a film's efficiency would be 26.9%. That is as uncertain as the absorption near the edge.", "Part of the solar current comes from photon energies at which a polarisation has a negative ε₁, and a flat face would reflect over 90% of its light. Leaving those k out would lower the efficiency from 26.9 to 18.1%.", "The shift exceeds the gap that it corrects, so the strength of the absorption near the edge is uncertain. Where that absorption is strong, the index is uncertain too, even at long wavelengths. In a magnet one shift for all transitions is crude, and those within an ion's own shell, which colour many such crystals, are missing. Its magnetic order, with its orbitals, has less symmetry than the given structure, and so adds to any difference between polarisations. Domains, or warmth, would average that part out.", "The order of its spins splits polarisations that the given structure makes alike, so the spread of the onsets is unsure, and the birefringence may owe something to that order.", "HSE06 can hold up moments and open a false gap in a compound of a 4d or 5d metal that is really a metal, as many ruthenates and molybdates are.", "The remaining notes are on the crystal's structure and ground state.", "In its magnetic order, a distortion shifts atoms by up to 0.02 Å, which is averaged out in the structure that is given.", "Without a U, the gap in r²SCAN of a compound with moments on an open d shell can be several times too narrow.", "The ground state leaves out spin–orbit coupling, which is strong on Rh, and can change or remove the moments, and with them the order and any gap."]}, "run_times": {"this_property": ["HSE06 single point with band energies (36 atoms, 15 k-points, bands at 8 k-points, spin-polarised): 1.9 min on 32 vCPUs (AMD EPYC).", "PBEsol+U single point, 6 runs (36 atoms, 9 k-points, spin-polarised): 15 to 25 s each on 4 vCPUs (AMD EPYC), summing to 2.0 min.", "PBEsol+U search for the lowest filling of the orbitals (36 atoms, 9 k-points, spin-polarised, light settings): 13 min on 4 vCPUs (AMD EPYC).", "HSE06 single point with band energies (36 atoms, 15 k-points, bands at 8 k-points, spin-polarised): 13 min on 32 vCPUs (AMD EPYC).", "r²SCAN single point with independent-particle optics, 2 runs (36 atoms, 100 k-points, spin-polarised): 2.2 min (1 k-point for the optics, 122 empty bands) and 99 min (193 empty bands) on 16 vCPUs (AMD EPYC).", "Together these used 36 vCPU-hours."]}}